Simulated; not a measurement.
{"formula": "LiGdP4O12", "space_group": "C2/c", "property": "magnetic ground state among collinear orders", "method": {"name": "r²SCAN", "program": "dft", "known_error": "On compounds whose moments are Gd's in our tests, it told rightly whether a magnet has a net moment or is an antiferromagnet in 74 of 88, and gave a net moment to 14 of the 68 antiferromagnets. Its competing phases and elements may have used one too. Put on one zero, their energies agreed within 0.13 meV per atom in nine of ten, but about one magnetic run in fifty ended in another state."}, "notes": ["The moments are spins alone, and a site's is that within a sphere whose radius is about 0.4 of its atom's shortest bond.", "The gap in r²SCAN is typically 20 to 30% too narrow, by our tests."], "caution": "Some of these results are doubtful; see the notes after them.", "values": {"magnetic_order": "ferromagnetic", "kind_of_order_is_decided_in_this_method": false, "net_moment_μB_per_formula_unit": 7.0, "magnetisation_T": 0.36, "site_moments_μB": {"Gd": 6.88}}, "structure": {"cell": {"a": 16.359, "b": 7.04, "c": 9.668, "beta": 126.28}, "sites": [["Li", "4e", 0, 0.2048, 0.25], ["Gd", "4e", 0, 0.7018, 0.25], ["P", "8f", 0.1377, 0.0549, 0.614], ["P", "8f", 0.1471, 0.3464, 0.1973], ["O", "8f", 0.0649, 0.0049, 0.4277], ["O", "8f", 0.0716, 0.41, 0.2269], ["O", "8f", 0.1136, 0.2187, 0.6815], ["O", "8f", 0.1289, 0.3846, 0.03], ["O", "8f", 0.1579, 0.1219, 0.233], ["O", "8f", 0.2445, 0.082, 0.6456]], "relaxed_in": "r²SCAN", "starting_structure": "a calculated one from the Materials Project"}, "ground_state": {"method": "r²SCAN", "program": "dft", "energy_above_hull_meV_per_atom": 0}, "notes_on_the_results": {"notes": ["The lowest orders that were compared lie within 1 meV per magnetic atom of each other, so in this method the crystal would order only below about 10 K, if at all, unless other pairs of spins couple more strongly.", "The magnetic order is undecided, since the lowest states are too close to rank with confidence. One of them has opposed spins and no net moment, and the values are for another.", "This is the lowest state found from nine collinear starts. With the full k-points, and relaxed only where that promised a gain, the best other state, in which the share of Gd–Gd pairs that are opposed is all at 5.61 Å, all at 6.40 Å and all at 6.63 Å, lies within 0.1 meV per Gd of it."]}}